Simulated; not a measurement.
{"formula": "FeNiCu", "space_group": "P4/nmm", "property": "plasma frequency and Fermi velocity", "method": {"name": "r²SCAN", "program": "The DFT code and BoltzTraP2 26.3.1", "known_error": "In our tests on 28 metals, its plasma frequencies missed the measured ones by 13% in the median and were mostly too high, most of all in the magnets Fe and FeSn, at 1.7 and 2.6 times the measured."}, "notes": ["BoltzTraP2 interpolated the bands from 1010 irreducible k-points. The sums over the Fermi surface are at 300 K, without spin–orbit coupling. The plasma frequency is Drude's, unscreened. All electrons are taken to have one mean free path λ, which isn't calculated. Correlations that make electrons heavier are left out.", "These are the figures of the magnetic order that is given, and can change much with that order.", "The remaining notes are on the crystal's structure and ground state.", "r²SCAN puts the magnetic metals Cr, Fe and Co too low in energy beside many of their compounds, so one that has been made can seem unstable, most of all where that element is among its competing phases.", "r²SCAN can give a metal moments that are too large, or that the real one lacks, and can choose the wrong order."], "caution": "The crystal's structure or ground state is in some doubt; see the notes after the results.", "values": {"plasma_frequency_eV": 4.83, "rms_fermi_velocity_1e5_m_per_s": 3.58, "resistivity_times_mean_free_path_1e-16_ohm_m2": 8.31, "lowest_plasma_frequency_eV": 3.1, "highest_plasma_frequency_eV": 5.49, "resistivity_times_mean_free_path_along_best_axis_1e-16_ohm_m2": 6.25, "resistivity_times_mean_free_path_along_worst_axis_1e-16_ohm_m2": 24.4}, "structure": {"origin_choice": 2, "cell": {"a": 2.499, "c": 10.815}, "sites": [["Fe", "2c", 0.25, 0.25, 0.0895], ["Ni", "2c", 0.25, 0.25, 0.7478], ["Cu", "2c", 0.25, 0.25, 0.4165]], "relaxed_in": "r²SCAN", "starting_structure": "a calculated one from the Alexandria database"}, "ground_state": {"method": "r²SCAN", "program": "dft", "energy_above_hull_meV_per_atom": 74, "magnetic_order": "antiferromagnetic", "kind_of_order_is_decided_in_this_method": false}, "notes_on_the_results": {"notes": ["The plasma frequency is 5.49 eV in the ab plane and 3.10 along c, with a root mean square of 4.83. On their own k-mesh, these sums have 0.78 states per eV and atom at the Fermi level.", "The resistivity times λ is 6.25 × 10⁻¹⁶ Ω m² in the ab plane and 24.4 along c, with a harmonic mean of 8.31.", "The remaining notes are on the crystal's structure and ground state.", "The magnetic order is undecided, since the lowest states are too close to rank with confidence."]}, "run_times": {"this_property": ["r²SCAN single point with band energies, 10 runs (12 atoms, 784 k-points, spin-polarised): from 22 s (bands at 84 k-points) to 48 s (bands at 320 k-points) on 16 vCPUs (AMD EPYC), summing to 6.0 min.", "BoltzTraP2, band interpolation and Boltzmann transport, 4 runs (12 atoms, 26 bands): from 9 s (84 irreducible k-points) to 24 s (1,010 irreducible k-points) on 4 vCPUs (AMD EPYC), summing to 56 s.", "Together these used 99 vCPU-minutes."]}}